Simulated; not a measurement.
{"series": "AlN with n Mg on cation sites and n Si on cation sites, in a cell of 48 formula units, as a film at -2% strain", "what_changes": "the number n", "about": "These values are gathered from the members' own records, and the series may have further members that aren't given here. A pair of members is compared in the methods that have both. The methods disagree on it if two put it in opposite orders, each by more than any stated margin, and it's otherwise too close to tell if one is within that margin. Signs are counted likewise. A percentage is null where the mean size is within the margin. Agreement between methods doesn't show that they're right.", "quantities": [{"quantity": "the wurtzite phase's gap, in eV", "methods_and_checks": ["DFT, from structures that the learned potential PET-MAD proposed. Each semilocal functional has its own relaxations, and any other method is a single point on those of r²SCAN+rVV10. A film is a bulk cell, strained from its own composition's stress-free wurtzite phase. The gap counts a defect's level. The nearest checks against measurements follow. The HSE06 gap, against AlScN, AlBN, AlYN and ZnMgO films: 12% off on 13 values (mark 10%); the changes are 39% off; 7 of 8 go the right way. This missed our marks."], "members": [{"member": "n = 0 (Al48N48)", "r²SCAN+rVV10": 5.27, "r²SCAN": 5.27, "PBEsol": 4.45, "LDA": 4.77, "HSE06": 6.02, "G₀W₀@r²SCAN": 6.83}, {"member": "n = 4 (Al40Mg4Si4N48)", "r²SCAN+rVV10": 4.41, "r²SCAN": 4.41, "PBEsol": 3.67, "LDA": 3.9, "HSE06": 5.2}, {"member": "n = 8 (Al32Mg8Si8N48)", "r²SCAN+rVV10": 3.61, "r²SCAN": 3.61, "PBEsol": 2.93, "LDA": 3.16, "HSE06": 4.42}], "agreement": {"margin": 0.03, "all methods": {"on_each_member's_sign": {"agree": 3, "disagree": 0}, "on_each_pair's_order": {"agree": 3, "disagree": 0}}, "r²SCAN against r²SCAN+rVV10": {"on_each_member's_sign": {"agree": 3, "disagree": 0}, "on_each_pair's_order": {"agree": 3, "disagree": 0}, "mean_difference": 0.0, "mean_absolute_difference_as_percent_of_the_mean_size": 0.0, "mean_absolute_difference_in_changes_between_members_as_percent_of_their_mean_size": 0.0}, "PBEsol against r²SCAN+rVV10": {"on_each_member's_sign": {"agree": 3, "disagree": 0}, "on_each_pair's_order": {"agree": 3, "disagree": 0}, "mean_difference": -0.747, "mean_absolute_difference_as_percent_of_the_mean_size": 16.9, "mean_absolute_difference_in_changes_between_members_as_percent_of_their_mean_size": 8.4}, "LDA against r²SCAN+rVV10": {"on_each_member's_sign": {"agree": 3, "disagree": 0}, "on_each_pair's_order": {"agree": 3, "disagree": 0}, "mean_difference": -0.487, "mean_absolute_difference_as_percent_of_the_mean_size": 11.0, "mean_absolute_difference_in_changes_between_members_as_percent_of_their_mean_size": 3.6}, "HSE06 against r²SCAN+rVV10": {"on_each_member's_sign": {"agree": 3, "disagree": 0}, "on_each_pair's_order": {"agree": 3, "disagree": 0}, "mean_difference": 0.783, "mean_absolute_difference_as_percent_of_the_mean_size": 17.7, "mean_absolute_difference_in_changes_between_members_as_percent_of_their_mean_size": 3.6}}}, {"quantity": "the barrier to uniform reversal by the layered hexagonal structure, in meV per formula unit", "methods_and_checks": ["DFT, from structures that the learned potential PET-MAD proposed. Each semilocal functional has its own relaxations, and any other method is a single point on those of r²SCAN+rVV10. A film is a bulk cell, strained from its own composition's stress-free wurtzite phase. A barrier is its top over the starting state, so it leaves out the larger climb from any lower structure on the way. Barriers have no measured values. The nearest checks against measurements follow, for r²SCAN+rVV10. The steepest slope of a uniform reversal's energy against its polarisation, in stress-free cells, against alloy films' coercive fields: 4.0 times as large on 9 values (mark 50%). This missed our marks. In clamped AlScN it's 6 times. Films switch by nuclei and moving walls. That slope's relative changes, against those of coercive fields: the changes are 39% off; 12 of 14 go the right way. This met our marks."], "members": [{"member": "n = 0 (Al48N48)", "r²SCAN+rVV10": 609.6, "r²SCAN": 611.4, "PBEsol": 567.5, "LDA": 583.8, "HSE06": 603.5, "RPA@r²SCAN": 605.1}, {"member": "n = 4 (Al40Mg4Si4N48)", "r²SCAN+rVV10": 581.4, "r²SCAN": 583.1, "PBEsol": 541.1, "LDA": 553.8, "HSE06": 577.0}, {"member": "n = 8 (Al32Mg8Si8N48)", "r²SCAN+rVV10": 576.9, "r²SCAN": 575.5, "PBEsol": 541.0, "LDA": 554.6, "HSE06": 574.3}], "agreement": {"margin": 2.0, "all methods": {"on_each_member's_sign": {"agree": 3, "disagree": 0}, "on_each_pair's_order": {"agree": 2, "disagree": 0, "too_close_to_tell": 1}}, "r²SCAN against r²SCAN+rVV10": {"on_each_member's_sign": {"agree": 3, "disagree": 0}, "on_each_pair's_order": {"agree": 3, "disagree": 0}, "mean_difference": 0.7, "mean_absolute_difference_as_percent_of_the_mean_size": 0.3, "mean_absolute_difference_in_changes_between_members_as_percent_of_their_mean_size": 9.8}, "PBEsol against r²SCAN+rVV10": {"on_each_member's_sign": {"agree": 3, "disagree": 0}, "on_each_pair's_order": {"agree": 2, "disagree": 0, "too_close_to_tell": 1}, "mean_difference": -39.4, "mean_absolute_difference_as_percent_of_the_mean_size": 6.7, "mean_absolute_difference_in_changes_between_members_as_percent_of_their_mean_size": 19.0}, "LDA against r²SCAN+rVV10": {"on_each_member's_sign": {"agree": 3, "disagree": 0}, "on_each_pair's_order": {"agree": 2, "disagree": 0, "too_close_to_tell": 1}, "mean_difference": -25.2, "mean_absolute_difference_as_percent_of_the_mean_size": 4.3, "mean_absolute_difference_in_changes_between_members_as_percent_of_their_mean_size": 16.2}, "HSE06 against r²SCAN+rVV10": {"on_each_member's_sign": {"agree": 3, "disagree": 0}, "on_each_pair's_order": {"agree": 3, "disagree": 0}, "mean_difference": -4.37, "mean_absolute_difference_as_percent_of_the_mean_size": 0.7, "mean_absolute_difference_in_changes_between_members_as_percent_of_their_mean_size": 10.7}}}, {"quantity": "the barrier on the lowest free path found, in meV per formula unit", "methods_and_checks": ["DFT, from structures that the learned potential PET-MAD proposed. Each semilocal functional has its own relaxations, and any other method is a single point on those of r²SCAN+rVV10. A film is a bulk cell, strained from its own composition's stress-free wurtzite phase. A barrier is its top over the starting state, so it leaves out the larger climb from any lower structure on the way. On a free path the rows of atoms needn't reverse in step, so its barrier depends on the cell's size. The main method is r²SCAN+rVV10. The other methods have only the saddle that is highest in the main one. Barriers have no measured values. The nearest checks against measurements follow, for r²SCAN+rVV10. The steepest slope of a uniform reversal's energy against its polarisation, in stress-free cells, against alloy films' coercive fields: 4.0 times as large on 9 values (mark 50%). This missed our marks. In clamped AlScN it's 6 times. Films switch by nuclei and moving walls. That slope's relative changes, against those of coercive fields: the changes are 39% off; 12 of 14 go the right way. This met our marks."], "members": [{"member": "n = 0 (Al48N48)", "r²SCAN+rVV10": 106.1, "r²SCAN": 101.7, "PBEsol": 104.1, "LDA": 108.2, "HSE06": 102.7}, {"member": "n = 4 (Al40Mg4Si4N48)", "r²SCAN+rVV10": 90.0, "r²SCAN": 85.8, "PBEsol": 88.3, "LDA": 92.0, "HSE06": 86.5}, {"member": "n = 8 (Al32Mg8Si8N48)", "r²SCAN+rVV10": 89.1, "r²SCAN": 85.6, "PBEsol": 87.5, "LDA": 90.8, "HSE06": 87.3}], "agreement": {"margin": 2.0, "all methods": {"on_each_member's_sign": {"agree": 3, "disagree": 0}, "on_each_pair's_order": {"agree": 2, "disagree": 0, "too_close_to_tell": 1}}, "r²SCAN against r²SCAN+rVV10": {"on_each_member's_sign": {"agree": 3, "disagree": 0}, "on_each_pair's_order": {"agree": 2, "disagree": 0, "too_close_to_tell": 1}, "mean_difference": -4.03, "mean_absolute_difference_as_percent_of_the_mean_size": 4.2, "mean_absolute_difference_in_changes_between_members_as_percent_of_their_mean_size": 5.3}, "PBEsol against r²SCAN+rVV10": {"on_each_member's_sign": {"agree": 3, "disagree": 0}, "on_each_pair's_order": {"agree": 2, "disagree": 0, "too_close_to_tell": 1}, "mean_difference": -1.77, "mean_absolute_difference_as_percent_of_the_mean_size": 1.9, "mean_absolute_difference_in_changes_between_members_as_percent_of_their_mean_size": 2.4}, "LDA against r²SCAN+rVV10": {"on_each_member's_sign": {"agree": 3, "disagree": 0}, "on_each_pair's_order": {"agree": 2, "disagree": 0, "too_close_to_tell": 1}, "mean_difference": 1.93, "mean_absolute_difference_as_percent_of_the_mean_size": 2.0, "mean_absolute_difference_in_changes_between_members_as_percent_of_their_mean_size": 2.4}, "HSE06 against r²SCAN+rVV10": {"on_each_member's_sign": {"agree": 3, "disagree": 0}, "on_each_pair's_order": {"agree": 2, "disagree": 0, "too_close_to_tell": 1}, "mean_difference": -2.9, "mean_absolute_difference_as_percent_of_the_mean_size": 3.1, "mean_absolute_difference_in_changes_between_members_as_percent_of_their_mean_size": 10.0}}}, {"quantity": "the polarisation that reverses by the layered hexagonal structure, in μC/cm²", "methods_and_checks": ["DFT, from structures that the learned potential PET-MAD proposed. Each semilocal functional has its own relaxations, and any other method is a single point on those of r²SCAN+rVV10. A film is a bulk cell, strained from its own composition's stress-free wurtzite phase. The nearest checks against measurements follow, for r²SCAN+rVV10. The polarisation, against the remanent one of AlScN, AlBN, AlYN, AlGdN, GaScN and ZnMgO films: 7% off on 15 values (mark 10%); the changes are 37% off; 6 of 6 go the right way. This met our marks."], "members": [{"member": "n = 0 (Al48N48)", "r²SCAN+rVV10": 144.7, "r²SCAN": 144.4, "PBEsol": 143.8, "LDA": 146.3}, {"member": "n = 4 (Al40Mg4Si4N48)", "r²SCAN+rVV10": 144.9, "r²SCAN": 144.5, "PBEsol": 144.0, "LDA": 146.5}, {"member": "n = 8 (Al32Mg8Si8N48)", "r²SCAN+rVV10": 144.2, "r²SCAN": 143.7, "PBEsol": 143.3, "LDA": 145.8}], "agreement": {"margin": 0.3, "all methods": {"on_each_member's_sign": {"agree": 3, "disagree": 0}, "on_each_pair's_order": {"agree": 2, "disagree": 0, "too_close_to_tell": 1}}, "r²SCAN against r²SCAN+rVV10": {"on_each_member's_sign": {"agree": 3, "disagree": 0}, "on_each_pair's_order": {"agree": 2, "disagree": 0, "too_close_to_tell": 1}, "mean_difference": -0.4, "mean_absolute_difference_as_percent_of_the_mean_size": 0.3, "mean_absolute_difference_in_changes_between_members_as_percent_of_their_mean_size": 28.6}, "PBEsol against r²SCAN+rVV10": {"on_each_member's_sign": {"agree": 3, "disagree": 0}, "on_each_pair's_order": {"agree": 2, "disagree": 0, "too_close_to_tell": 1}, "mean_difference": -0.9, "mean_absolute_difference_as_percent_of_the_mean_size": 0.6, "mean_absolute_difference_in_changes_between_members_as_percent_of_their_mean_size": 0.0}, "LDA against r²SCAN+rVV10": {"on_each_member's_sign": {"agree": 3, "disagree": 0}, "on_each_pair's_order": {"agree": 2, "disagree": 0, "too_close_to_tell": 1}, "mean_difference": 1.6, "mean_absolute_difference_as_percent_of_the_mean_size": 1.1, "mean_absolute_difference_in_changes_between_members_as_percent_of_their_mean_size": 0.0}}}]}